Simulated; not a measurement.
{"formula": "MnTeS", "space_group": "P3m1", "property": "band gap", "method": {"name": "HSE06, without phonons or spin–orbit coupling", "program": "dft", "known_error": "In our tests HSE06 left no gap in two magnets that are measured to have one of about 1 eV or more."}, "notes": ["The calculation keeps the crystal's symmetry, so it could miss a gap that needs orbitals or charges to order, or atoms to pair.", "The remaining notes are on the crystal's structure and ground state.", "Without a U, r²SCAN+rVV10 can turn an insulating sulfide or selenide with moments into a metal, as r²SCAN did GaV₄S₈ in our tests, though most such metals had no gap in HSE06 either.", "r²SCAN+rVV10 can give a metal moments that are too large, or that the real one lacks, and can choose the wrong order.", "r²SCAN's large moments on Mn made several metals' volumes over 5% too large in our tests."], "structure": {"cell": {"a": 3.62, "c": 5.772}, "sites": [["Mn", "1a", 0, 0, 0], ["Te", "1b", "1/3", "2/3", 0.2944], ["S", "1c", "2/3", "1/3", 0.8017]], "relaxed_in": "r²SCAN+rVV10", "starting_structure": "a calculated one from the Alexandria database"}, "values": {"band_gap_eV": 0.0}, "ground_state": {"method": "r²SCAN+rVV10", "program": "dft", "energy_above_hull_meV_per_atom": 153, "band_gap_eV": 0.0, "band_gap_with_spin_orbit_eV": 0.0, "magnetic_order": "ferromagnetic"}, "notes_on_the_results": {"notes": ["Neither spin has a gap at the Fermi level in HSE06.", "The remaining notes are on the crystal's structure and ground state.", "Another structure of this formula, one built by analogy with a form of ReTeS, in space group F-43m, lies 38 meV per atom below the crystal."]}, "run_times": {"this_property": ["HSE06 single point with band energies, 2 runs (3 atoms, 288 k-points, bands at 4 k-points, spin-polarised): 26 to 51 s each on 16 vCPUs.", "PBEsol+U single point, 2 runs (3 atoms, 48 k-points, spin-polarised): 5 to 6 s each on 4 vCPUs (Intel Xeon).", "PBEsol+U search for the lowest filling of the orbitals (3 atoms, 48 k-points, spin-polarised, light settings): 3 s on 4 vCPUs (Intel Xeon).", "Together these used 21 vCPU-minutes."]}}